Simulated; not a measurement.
{"formula": "MgGeO3", "space_group": "C2/c", "property": "point defect", "of": {"defect": "Sb on Ge's site"}, "method": {"name": "DD-RSH-CAM supercell at one k-point, with the atoms held where r²SCAN left them after a search in PBEsol, and corrected for its size", "program": "VASP 6.6.1, with our DFT code for the band gap and the permittivities, and pydefect 0.10.1 for the correction", "known_error": "Seventeen donors' levels were 0.19 eV from measured ones on average, but the six deeper than 0.1 eV were 0.4 off and the worst 1.7."}, "notes": ["Charges from +1 to −1 were calculated, in a supercell of 80 atoms whose images lie 10.0 Å apart. There, at one mean-value k-point, away from Γ, VASP relaxed nine defect structures with PBEsol, and then, with r²SCAN, the best at each charge that the defect held. A relaxation stops, often at its first step in the second functional, once it is predicted to gain under 4 meV more in the first or 8 meV in the second, and that gain is counted. One that runs out of steps may have up to 50 meV left. The size correction (after Kumagai and Oba) uses a static permittivity of 7.5 to 9.0 by axis.", "Only the nearest neighbours are listed, so longer bonds may be left out.", "In our tests on nine oxides of Zn, Cd or main-group metals, DD-RSH-CAM's gap was always wider than the measured one, by 0.7 eV on average. So this gap may be too wide, and levels may lie nearer one edge or both than is given.", "The remaining notes are on the crystal's structure and ground state.", "The gap in r²SCAN is typically 20 to 30% too narrow, by our tests."], "caution": "Some of these results are doubtful; see the notes after them.", "values": {"host_band_gap_eV": 6.64, "stable_charges": [1, 0, -1], "transition_levels": [{"charges": "+1/0", "above_valence_band_eV": 4.84, "below_conduction_band_eV": 1.8}, {"charges": "0/-1", "above_valence_band_eV": 5.16, "below_conduction_band_eV": 1.47}]}, "structure": {"cell": {"a": 9.604, "b": 8.931, "c": 5.163, "beta": 100.84}, "sites": [["Mg", "4e", 0, 0.0926, 0.25], ["Mg", "4e", 0, 0.7305, 0.25], ["Ge", "8f", 0.1997, 0.4052, 0.29], ["O", "8f", 0.116, 0.0904, 0.6309], ["O", "8f", 0.1172, 0.2566, 0.1182], ["O", "8f", 0.1389, 0.4302, 0.5981]], "relaxed_in": "r²SCAN", "starting_structure": "a measured one from the Crystallography Open Database"}, "ground_state": {"method": "r²SCAN", "program": "our DFT code", "energy_above_hull_meV_per_atom": 0, "magnetic_order": "none"}, "notes_on_the_results": {"notes": ["VASP then ran DD-RSH-CAM on three of the defect's structures and on the perfect cell, with the atoms held. Those are the states that were stable in r²SCAN or might become so, and the hybrid hasn't tested any other charge. The valence-band top is the perfect cell's highest level, moved by r²SCAN's step from its k-point to the true top, and the gap of 6.6 eV is DD-RSH-CAM's by our DFT code. DD-RSH-CAM's share of exact exchange falls from 100% at short range to 32% at long range, which is the inverse of the crystal's electronic permittivity, and is half way between at 0.3 Å.", "As the Fermi level rises through the gap, the defect's charge goes from +1 to 0, then −1. (+1/0) lies 4.84 eV above the valence-band top and 1.80 eV below the conduction-band bottom. (0/−1) lies 5.16 eV above the valence-band top and 1.47 eV below the conduction-band bottom.", "Counting from the valence-band top, the study from r²SCAN's energies, in HSE06's gap of 4.6 eV, has (+1/0) at 3.08 eV; (0/−1) at 3.57 eV. That puts (+1/0) 1.51 eV and (0/−1) 1.02 eV below HSE06's conduction-band bottom.", "At a charge of +1, it has 4 O at 1.84 to 1.92 Å, where Ge had 4 O at 1.71 to 1.81 Å. At a charge of 0, with one unpaired electron and 88% of the atoms' spin on three O and one Sb, it has 4 O at 1.90 to 2.04 Å, where Ge had 4 O at 1.71 to 1.81 Å, and lies 0.3 Å off the site. At a charge of −1, it has 4 O at 1.92 to 2.12 Å, where Ge had 4 O at 1.71 to 1.81 Å, and lies 0.5 Å off the site.", "At a charge of −1, DD-RSH-CAM leaves a force of 0.9 eV/Å, net of any in the perfect cell, on an atom, so that state might gain up to some tenths of an eV by relaxing."]}, "run_times": {"this_property": ["Our DFT code, r²SCAN DFPT permittivity and Born charges with their ground state (20 atoms, 48 k-points, further k-points of its own for the field's response): 17 s on 16 vCPUs (AMD EPYC).", "Our DFT code, RPA@r²SCAN dielectric matrix at one q-point with its ground state (20 atoms, 2 k-points, 907 empty bands, 150 eV screening cutoff): 16 s on 16 vCPUs (AMD EPYC).", "Our DFT code, DD-RSH-CAM single point (20 atoms, 30 k-points): 44 s on 16 vCPUs (AMD EPYC).", "Our DFT code, DD-RSH-CAM's screened stand-in single point with band energies (20 atoms, 30 k-points, bands at 1 k-point): 63 s on 16 vCPUs (AMD EPYC).", "Our DFT code, r²SCAN single point (20 atoms, 48 k-points): 9 s on 4 vCPUs (AMD EPYC).", "Our DFT code, HSE06 single point with band energies (20 atoms, 30 k-points, bands at 1 k-point): 48 s on 16 vCPUs (AMD EPYC).", "Our DFT code, r²SCAN single point with band energies (20 atoms, 90 k-points, bands at 4 k-points): 15 s on 4 vCPUs (AMD EPYC).", "Our DFT code, r²SCAN DFPT Γ-point phonons, permittivity and Born charges with their ground state (20 atoms, 48 k-points, further k-points of its own for the field's response): 42 s on 16 vCPUs (AMD EPYC).", "pydefect, finite-size charge corrections, 10 runs: 2 to 3 s each on 4 vCPUs, summing to 21 s.", "Its runs, timed or not, include those on the perfect crystal, and the semilocal search for the defect's structures."]}}